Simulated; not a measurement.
{"formula": "La6Bi2TeSe3", "space_group": "C2/m", "property": "electric field gradients and quadrupole couplings", "method": {"name": "r²SCAN+rVV10", "program": "dft", "known_error": "In our tests on 74 crystals, 83 quadrupole couplings of various elements lay typically 10% from the measured ones, and within 25% four times in five, though small ones can be far off."}, "notes": ["The gradients are for atoms at rest. Vzz is the tensor's principal value of largest size. A coupling is the size of eQVzz/h, for the isotope's tabulated quadrupole moment Q (Stone, IAEA, INDC(NDS)-0833, 2021, and for Bi arXiv:2503.19488). A site's number counts its element's sites in the structure's order. The gradients are calculated with harder PAW data than usual, which can change the gradients at elements other than Bi by about a tenth.", "Spin–orbit coupling is left out, which can move the gradients at and beside Bi and Te. In our tests it moved some heavy elements' by next to nothing, and Bi's in Bi₂Se₃ by over half."], "caution": "Some of these results are doubtful; see the notes after them.", "values": {"sites": {"La1": {"Vzz_1e21_V_per_m2": 0.82, "asymmetry": 0.15, "isotope": "139La", "quadrupole_coupling_size_MHz": 4.08, "highest_NQR_line_MHz": 0.873}, "La2": {"Vzz_1e21_V_per_m2": 2.53, "asymmetry": 0.35, "isotope": "139La", "quadrupole_coupling_size_MHz": 12.6, "highest_NQR_line_MHz": 2.67}, "La3": {"Vzz_1e21_V_per_m2": -2.5, "asymmetry": 0.29, "isotope": "139La", "quadrupole_coupling_size_MHz": 12.5, "highest_NQR_line_MHz": 2.64}, "Bi": {"Vzz_1e21_V_per_m2": -1.38, "asymmetry": 0.36, "Vzz_axis": "along b", "isotope": "209Bi", "quadrupole_coupling_size_MHz": 14.1, "highest_NQR_line_MHz": 2.32}, "Te": {"Vzz_1e21_V_per_m2": 2.82, "asymmetry": 0.93}, "Se1": {"Vzz_1e21_V_per_m2": -1.77, "asymmetry": 0.45}, "Se2": {"Vzz_1e21_V_per_m2": -1.56, "asymmetry": 0.26}}}, "structure": {"cell": {"a": 19.511, "b": 4.471, "c": 8.956, "beta": 103.45}, "sites": [["La", "4i", 0.1626, 0, 0.594], ["La", "4i", 0.1714, 0, 0.073], ["La", "4i", 0.4952, 0, 0.2633], ["Bi", "4i", 0.3342, 0, 0.668], ["Te", "2a", 0, 0, 0], ["Se", "2c", 0, 0, 0.5], ["Se", "4i", 0.333, 0, 0.1656]], "relaxed_in": "r²SCAN+rVV10", "starting_structure": "a calculated one from the Alexandria database"}, "ground_state": {"method": "r²SCAN+rVV10", "program": "dft", "energy_above_hull_meV_per_atom": 26, "magnetic_order": "none"}, "notes_on_the_results": {"notes": ["At Bi, a coarser mesh of k-points changes the gradient by 20%.", "By Löwdin's projections, Bi's p orbital along the axis of Vzz holds 1.28 electrons, and the two across it 1.28 each on average. These counts move charge from anions to cations, so they compare only between sites with like neighbours, and to about 0.03 electron. In our tests an imbalance of under 0.2 electron followed the gradient poorly.", "At La1, La2, La3, Te, Se1 and Se2, a coarser mesh of k-points may change the gradient by up to a quarter, or by 0.04 × 10²¹ V/m² where it is small.", "Where the asymmetry is near 1, Vzz's sign and axis say little."]}, "run_times": {"this_property": ["r²SCAN+rVV10 single point with electric field gradients, 2 runs (12 atoms, 800 eV cutoff): 67 s (270 k-points) and 1.8 min (525 k-points) on 16 vCPUs (AMD EPYC).", "r²SCAN+rVV10 single point (12 atoms, 270 k-points): 54 s on 16 vCPUs (Intel Xeon).", "Together these used 61 vCPU-minutes."]}}